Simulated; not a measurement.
{"formula": "Mg2VNi3Bi3", "space_group": "Cc", "property": "band gap", "method": {"name": "HSE06, without phonons or spin–orbit coupling, but for the values that name the coupling", "program": "dft", "known_error": "In our tests on 44 magnetic insulators of 3d metals, HSE06 missed the measured gap, mostly an edge of absorption, by 0.7 eV on average, and was usually too wide."}, "notes": ["Whether the gap is direct is judged in the zone of the magnetic cell, which is twice as large as the crystal's primitive cell and folds its bands.", "HSE06 can open a false gap in a magnetic chalcogenide, pnictide or intermetallic compound of V, Cr, Fe, Co or Ni that is really a metal, or make a real gap far too wide: in one of our tests three times the measured one.", "That is with the moments along c, and is only an estimate, since a magnet's band edges may be other states in the two methods.", "The remaining notes are on the crystal's structure and ground state.", "r²SCAN can choose the wrong magnetic order, or give one to a crystal that really has none."], "caution": "The crystal's structure or ground state is in some doubt; see the notes after the results.", "values": {"band_gap_eV": 0.16, "gap_type": "indirect", "least_direct_gap_eV": 0.26, "band_gap_with_spin_orbit_eV": 0.12}, "structure": {"cell": {"a": 7.498, "b": 12.977, "c": 7.493, "beta": 109.42}, "sites": [["Mg", "4a", 0, 0.0832, 0], ["Mg", "4a", 0.0062, 0.2501, 0.5002], ["V", "4a", 0.0079, 0.4162, 0.0063], ["Ni", "4a", 0.3602, 0.4161, 0.1213], ["Ni", "4a", 0.3866, 0.2401, 0.6213], ["Ni", "4a", 0.3898, 0.0754, 0.1362], ["Bi", "4a", 0.2509, 0.0824, 0.7561], ["Bi", "4a", 0.2553, 0.4137, 0.7491], ["Bi", "4a", 0.2571, 0.2463, 0.2504]], "relaxed_in": "r²SCAN", "starting_structure": "a calculated one from the Open Quantum Materials Database"}, "ground_state": {"method": "r²SCAN", "program": "dft", "energy_above_hull_meV_per_atom": 66, "band_gap_eV": 0.13, "band_gap_with_spin_orbit_eV": 0.09, "magnetic_order": "antiferromagnetic"}, "notes_on_the_results": {"notes": ["The gap with spin–orbit coupling is HSE06's, less the 0.04 eV that the coupling takes from the gap in r²SCAN on this structure.", "The coupling changes the ground state's gap by at most a third, and on average narrows its direct gaps by under a third of the least one, so the bands are taken not to be inverted by it.", "The remaining notes are on the crystal's structure and ground state.", "The ground state's band edges weren't searched for again with spin–orbit coupling, so its gap with that may be too wide."]}, "run_times": {"this_property": ["HSE06 single point with band energies, 2 runs (36 atoms, 12 k-points, spin-polarised): 4.5 min (bands at 7 k-points) and 4.5 min (bands at 9 k-points) on 32 vCPUs (AMD EPYC).", "HSE06 single point (36 atoms, 12 k-points, spin-polarised): 2.5 min on 32 vCPUs (AMD EPYC).", "Together these used 6.2 vCPU-hours."]}}